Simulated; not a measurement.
{"material": "amorphous Ga₁₈Te₈₂", "family": "selector and phase-change alloys", "design": {"base": "Te", "second": "Ga", "second_percent": 18, "third": null, "third_percent": 0, "fourth": null, "fourth_percent": 0}, "nominal_atomic_percent": {"Ga": 18.0, "Te": 82.0}, "method": "One cell of this glass. A learned potential (a NEP) made a melt of about 100 atoms at 1400 K. The DFT code then cooled it on r²SCAN+rVV10's own forces, from 1200 to 300 K at 14 K/ps under 0.3 GPa, at Γ, with large-core PAW datasets, a cutoff of 300 eV, a smearing of 0.15 eV, steps of 12 fs and a loose convergence of the electrons. It then relaxed the atoms and the volume at 0 K, with its usual datasets. One cell's values scatter about the glass's. The load was chosen to bring six trial glasses near their measured densities when a learned potential cooled them. So fast a quench leaves more disorder than a real glass has, and the composition may really crystallise or unmix. The DFT code calculated the cells in r²SCAN+rVV10 at Γ, without spin. A cell counts as relaxed if no force is over 0.15 eV/Å. A learned potential proposes how the ions follow a strain or a field, and directions in which it slides are pinned. That can leave one cell's modulus a fifth too high. The moduli are Voigt's averages, an upper bound. Neighbours are counted within 0.4 Å of the sum of their covalent radii but not across four-membered rings, and their means are over the atoms. The mean bond length averages each kind of bond's median. The formation energy is from the elements' crystals, in the same build and at the same cutoff but on their own k-meshes, with no correction. The electrons' responses are plain r²SCAN's. ε∞ and the Born charges are by perturbation theory, on a shifted 2×2×2 mesh. The spectrum is the DFT code's, of independent electrons on a 2×2×2 mesh, with the empty bands raised by HSE06's shift. Tauc's line is fitted where α is 100,000 to 400,000 per cm. The index is at 1550 nm, from that spectrum alone. The index leaves out the defects' absorption, below the Tauc gap or under 0.25 eV in r²SCAN. From that cut up to the foot of the range of Tauc's fit, or to 0.2 eV above the cut if that is higher, ε₂ is capped by a curve of Tauc's form, (1 − cut/E)², which is scaled to meet the spectrum there, so that ε₂ falls to zero with no step. That shape is a choice. The cut, and the share of ε₂ that the cap keeps, are the whole glass's. A nearly gapless cell's index can be a fifth from the others'. In plain r²SCAN this cell's gap is 0.89 eV at Γ, but 0.71 eV on the spectrum's mesh, so a gap at Γ overstates its band gap.", "check_against_measurements": "None of these values has been checked against measurements.", "atoms_in_the_cell": {"Ga": 18, "Te": 82}, "density_g_per_cm3": 5.414, "youngs_modulus_gpa": null, "mean_coordination": 2.62, "mean_bond_length_angstrom": 2.725, "formation_energy_ev_per_atom": -0.072, "static_dielectric_constant": 25.47, "refractive_index": 3.768, "tauc_gap_ev": 1.005, "bulk_modulus_gpa": null, "shear_modulus_gpa": null, "electronic_dielectric_constant": 12.993, "hse06_gap_between_levels_at_gamma_ev": 1.251, "failures": [], "structure_relaxed_by_dft": {"cubic_cell_side_angstrom": 15.318, "positions_angstrom": {"Ga": [[3.342, 3.831, 2.256], [12.915, 7.498, 1.113], [9.612, 10.078, 3.302], [2.774, 0.638, 0.88], [5.743, 7.161, 2.29], [3.914, 15.272, 9.864], [12.782, 11.818, 5.492], [10.576, 14.232, 14.424], [7.027, 15.204, 6.982], [10.621, 6.178, 13.63], [0.506, 9.094, 14.669], [0.376, 15.196, 10.153], [11.82, 5.136, 9.952], [3.047, 7.973, 11.778], [8.178, 3.26, 7.492], [12.785, 8.534, 12.599], [11.11, 2.752, 6.648], [10.495, 13.323, 3.077]], "Te": [[5.92, 3.177, 2.244], [2.725, 10.653, 6.318], [1.179, 6.102, 9.06], [6.709, 7.98, 0.024], [14.375, 10.499, 13.043], [9.764, 4.865, 11.537], [13.685, 1.326, 13.655], [6.007, 13.643, 12.699], [7.879, 11.679, 13.025], [5.503, 2.086, 10.018], [8.934, 13.589, 1.024], [4.419, 4.433, 14.024], [10.931, 12.778, 7.032], [6.996, 5.62, 13.962], [13.103, 14.92, 10.677], [13.277, 14.109, 14.799], [9.895, 1.31, 13.55], [8.399, 5.851, 7.792], [10.33, 2.561, 0.599], [9.939, 1.787, 8.796], [14.843, 13.483, 5.37], [13.177, 7.478, 10.141], [4.47, 10.001, 12.721], [8.958, 12.475, 5.081], [1.761, 6.918, 13.791], [10.247, 12.826, 12.229], [11.192, 5.376, 7.372], [15.047, 8.725, 1.809], [1.792, 9.241, 9.877], [3.04, 3.969, 9.545], [13.231, 2.874, 0.524], [5.462, 9.505, 3.544], [0.666, 12.8, 8.865], [2.9, 15.15, 7.452], [2.292, 11.806, 11.02], [5.301, 13.43, 6.034], [1.597, 12.006, 4.216], [11.346, 8.999, 8.598], [9.725, 5.728, 0.843], [10.511, 8.612, 1.017], [14.104, 14.328, 2.238], [13.215, 6.335, 14.033], [6.578, 5.362, 3.928], [7.399, 11.048, 2.077], [1.606, 13.682, 0.265], [9.096, 3.071, 4.942], [3.156, 9.803, 15.238], [13.594, 9.577, 6.779], [12.07, 5.408, 2.561], [8.952, 7.76, 10.418], [14.444, 4.396, 6.857], [2.34, 3.089, 4.568], [5.271, 0.024, 3.963], [4.731, 6.045, 10.803], [15.268, 5.232, 11.383], [5.633, 13.185, 9.962], [12.656, 7.773, 4.755], [3.771, 12.207, 1.173], [14.714, 5.911, 4.536], [13.389, 2.086, 5.697], [8.011, 10.157, 9.057], [5.386, 0.543, 0.396], [11.86, 0.153, 3.416], [12.051, 11.195, 2.993], [6.895, 9.413, 6.034], [5.756, 2.281, 7.247], [5.201, 7.211, 8.301], [13.3, 12.319, 9.675], [1.777, 2.944, 0.32], [2.489, 0.474, 3.641], [5.593, 2.048, 13.379], [10.089, 8.741, 12.957], [5.209, 9.816, 9.322], [3.097, 6.501, 2.284], [1.412, 8.243, 5.883], [1.023, 1.723, 8.356], [8.598, 0.255, 4.872], [13.589, 3.257, 10.306], [2.319, 15.239, 11.895], [8.075, 14.601, 9.256], [9.137, 8.199, 5.03], [3.509, 6.585, 5.065]]}}, "notes_on_the_results": {"why_null": "Values of youngs_modulus_gpa, bulk_modulus_gpa and shear_modulus_gpa that aren't known to be sound are left out."}, "run_times": ["melt and quench on a learned NEP in LAMMPS, and an anneal on PET-MAD-S 1.6, of which only 4 hot melts are used here, 6 runs (100 atoms): 613 to 1,410 s each on 4 vCPUs (AMD EPYC, Intel Xeon).", "r²SCAN+rVV10 dynamics in the DFT code, for one of a quench's four stages, 16 runs (100 atoms): 187 to 234 s each on one H100.", "r²SCAN+rVV10 relaxation, 4 runs (100 atoms): 162 to 267 s each on 8 vCPUs (AMD EPYC, Intel Xeon).", "r²SCAN optical spectrum and HSE06 levels in the DFT code, 4 runs (100 atoms): 218 to 626 s each on 16 vCPUs (AMD EPYC, Intel Xeon).", "r²SCAN+rVV10 elastic constants in the DFT code, with the ions' moves proposed by the learned potential PET-MAD-S 1.6, 4 runs (100 atoms): 201 to 632 s each on 16 vCPUs (AMD EPYC, Intel Xeon).", "r²SCAN response to a field in the DFT code, 3 runs (100 atoms): 23 to 26 s each on one H100.", "r²SCAN+rVV10 force constants in the DFT code, along moves proposed by the learned potential PET-MAD-S 1.6, 3 runs (100 atoms): 170 to 253 s each on 16 vCPUs (AMD EPYC, Intel Xeon)."]}